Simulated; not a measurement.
{"formula": "C3H3InO6", "space_group": "P6_3", "property": "point defect", "of": {"defect": "Cl on O's site", "site": ["O", "6c", 0.0196, 0.5775, 0.7601]}, "method": {"name": "r²SCAN+rVV10 supercell at one k-point, searched from several starting structures in PBEsol, relaxed in VASP, given its energies by single points in our DFT code, corrected for its size, and set against HSE06's band edges", "program": "VASP 6.6.1 for the supercells' structures, with our DFT code for their energies, our DFT code for the band edges and the permittivity, and pydefect 0.10.1 for the correction", "known_error": "Twenty donors' levels were 0.15 eV from measured ones on average, but the seven deeper than 0.1 eV were 0.4 off and the worst 1.4; formation energies were 0.5 eV off for Schottky and Frenkel pairs, nearly all in halides, and a like calculation of neutral oxygen vacancies was 0.8 eV off. All those tests but the oxygen vacancies' had VASP's energies for the supercells, and not our DFT code's. The cells weren't relaxed again in our DFT code, which would usually change the energies only slightly. A capture's relaxation and emission peak are more sensitive to that."}, "notes": ["The remaining notes are on the crystal's structure and ground state.", "The gap in r²SCAN+rVV10 is typically 20 to 30% too narrow, by our tests."], "caution": "Some of these results are doubtful; see the notes after them.", "values": {"host_band_gap_eV": 6.8, "stable_charges": [1, -1], "further_charges_may_be_stable": true, "transition_levels": [{"charges": "+1/-1", "above_valence_band_eV": 3.78, "below_conduction_band_eV": 3.02}], "formation_energy_with_fermi_level_at_valence_band_top_eV": {"+1": -0.96, "0": 2.83, "-1": 6.61}, "formation_energy_with_fermi_level_in_mid_gap_eV": 2.44, "growth_for_these_energies": {"chemical_potentials_from_elements_at_0_K_eV": {"Cl": -1.38, "O": -2.08}, "in_equilibrium_with": ["the phases into which the crystal would decompose, in its place", "elemental C", "solid CO₂ from the Materials Project", "solid In(OH)₃ from the Materials Project", "solid InCl₃ (structure by analogy)", "solid InO(OH) from the Materials Project"]}, "capture_of_a_carrier": {"charge_before": -1, "captures": "hole", "zero_phonon_line_eV": 3.77, "relaxation_energy_eV": 1.38, "mean_phonon_energy_meV": 84, "huang_rhys_factor": null, "classical_barrier_to_nonradiative_capture_eV": null, "emission_peak_if_radiative_eV": 2.39, "emission_width_at_300_K_eV": 0.83}}, "structure": {"cell": {"a": 12.521, "c": 6.734}, "sites": [["In", "6c", 0.0199, 0.3458, 0], ["H", "6c", -0.0148, 0.1419, 0.6744], ["H", "6c", 0.2039, 0.6971, 0.788], ["H", "6c", 0.2197, 0.5382, 0.268], ["C", "6c", 0.0802, 0.2182, 0.6601], ["C", "6c", 0.1251, 0.6066, 0.8239], ["C", "6c", 0.2243, 0.7639, 0.2827], ["O", "6c", 0.0196, 0.5775, 0.7601], ["O", "6c", 0.0477, 0.8485, 0.5531], ["O", "6c", 0.1124, 0.3187, 0.7478], ["O", "6c", 0.1469, 0.5374, 0.9313], ["O", "6c", 0.1555, 0.6815, 0.4043], ["O", "6c", 0.1736, 0.3647, 0.1812]], "relaxed_in": "r²SCAN+rVV10", "starting_structure": "a measured one from the Crystallography Open Database"}, "ground_state": {"method": "r²SCAN+rVV10", "program": "our DFT code", "energy_above_hull_meV_per_atom": 130, "magnetic_order": "none"}, "notes_on_the_results": {"notes": ["Charges from +1 to −1 were calculated, in a supercell of 156 atoms whose images lie 12.5 Å apart. There, at one mean-value k-point, away from Γ, VASP relaxed 13 defect structures with PBEsol, and then, with r²SCAN+rVV10, the best at each charge that the defect held. A relaxation stops, often at its first step in the second functional, once it is predicted to gain under 4 meV more in the first or 8 meV in the second, and that gain is counted. One that runs out of steps may have up to 50 meV left. The size correction (after Kumagai and Oba) uses a static permittivity of 4.6 to 5.0 by axis. Of three sites it is on the one that is lowest at a charge of +1, by 0.14 and 0.35 eV in PBEsol. Its other charges were started only there, and on another site its levels may differ. Of the six sites that O has, only three were calculated.", "Aligned by the mean electrostatic potential, HSE06's valence-band top lies 0.78 eV below r²SCAN+rVV10's, and its conduction-band bottom 0.57 eV above r²SCAN+rVV10's, whose gap is 5.46 eV with the supercell's settings. Unless it is said below, a deep level stays put while those edges move, so its depth changes by that edge's shift.", "The formation energies and levels are from single points in our DFT code with r²SCAN+rVV10, at the same k-point, on the structures that VASP relaxed: the perfect cell's and the defect's at charges of +1, 0 and −1. The elements' energies are our DFT code's too, as the chemical potentials are. The structures, the spins, the orbitals that decide which states count and the relaxation that follows a capture are VASP's. So are r²SCAN's own gap and band edges above, and the energy by which the perfect crystal traps a carrier, which therefore compares only roughly with the energies here.", "The level (+1/−1) takes more than one electron at once, but there the charge 0 lies 0.01 eV higher, so near that a negative U isn't shown.", "At a charge of +1, it has 1 C at 1.73 Å, where O had 1 C at 1.26 Å, and lies 1.1 Å off the site. At a charge of −1, it has 1 C at 1.96 Å and 1 H at 2.37 Å, where O had 1 C at 1.26 Å and 1 H at 2.04 Å, and lies 1.8 Å off the site, and one O atom has moved 0.9 Å towards the defect's site.", "By these energies the crystal can't form from H₂ and O₂ at 1000 K and 1 bar (−0.71 eV for H and −1.10 eV for O), so, of the growths that its competing phases allow, the one that needs the least of those gases is taken, whether or not it is the best. These energies put the crystal 130 meV per atom above its competing phases of other formulas, so it is taken as level with them, which narrows the chemical potentials' range or fixes them.", "At a charge of −1 the defect can capture a hole from the valence-band top, which frees 3.77 eV. The atoms then move, and give 1.38 eV to phonons, so the emission peaks at 2.39 eV. Of that relaxation, 0.30 eV is the correction for the cell's size, mostly for the ions' polarisation beyond it. The motion and its forces are only those within the cell. By the forces that set off that motion, the phonons' mean energy is 84 meV. That makes the band 0.80 eV wide at half its height in the cold, and 0.83 eV at 300 K. The classical barrier to capture and the Huang–Rhys factor are too sensitive to the small forces that were left on the initial structure to be given. Any error in HSE06's gap passes into these energies. This capture is at the level (0/−1), 3.77 eV above the valence-band top and 3.03 eV below the conduction-band bottom. That isn't among the levels above, since the state at a charge of 0 misses being stable by 0.01 eV where it comes nearest. In that state, with one unpaired electron and 73% of the atoms' spin on one C, one O and one In, it has 1 C at 1.79 Å, where O had 1 C at 1.26 Å, and lies 1.7 Å off the site, and one O atom has moved 0.9 Å towards the defect's site. Stiff modes rule the phonons' mean energy, and far softer ones may rule the atoms' motion, so a Huang–Rhys factor made from that energy couldn't be trusted. The hole is taken from its band's edge, though by this method it first traps itself in this crystal, by 1.08 eV, which would lower the zero-phonon line by as much. In our tests in GaN, this method's emission peaks were 0.15 to 0.9 eV too low.", "With the Fermi level less than 0.96 eV above the valence-band top, or less than 0.20 eV below the conduction-band bottom, its energy is below zero, so it would form until it had pushed the Fermi level back. No growth is in equilibrium with so unstable a crystal. Its own atoms' chemical potentials are on average 0.13 eV higher than those that are used, and one element's may be many times that, which would shift the formation energies, but not the levels. The supercell's shape and volume were held, and the strain around this Cl reaches its images, so the formation energies may be too high or too low.", "Only the nearest neighbours are listed, so longer bonds may be left out. HSE06 often makes so wide a gap too narrow, by a few tenths of an eV or, in the widest, by over 2 eV, so levels may lie further from one edge or both than is given, and one just inside the true gap may be missed. The edges' error also passes into the formation energies of charged states, and of those with a shallow or localised carrier."]}, "run_times": {"this_property": ["Our DFT code, r²SCAN single point, 2 runs (78 atoms): 17 s (16 k-points) and 25 s (54 k-points) on 16 vCPUs.", "Our DFT code, r²SCAN single point with band energies, 3 runs (78 atoms): from 13 s (16 k-points, bands at 3 k-points) to 29 s (16 k-points, bands at 28 k-points) on 16 vCPUs (AMD EPYC), summing to 61 s.", "Our DFT code, HSE06 single point (78 atoms, 12 k-points): 3.9 min on 32 vCPUs (Intel Xeon).", "Our DFT code, r²SCAN DFPT Γ-point phonons, permittivity and Born charges with their ground state (78 atoms, 16 k-points, further k-points of its own for the field's response): 7.1 min on 16 vCPUs (AMD EPYC).", "pydefect, finite-size charge corrections, 15 runs: 2 to 5 s each on 4 vCPUs, summing to 41 s.", "Our DFT code, r²SCAN+rVV10 single point, 4 runs (156 atoms, 1 k-point): from 58 s (charged cell) to 1.7 min (spin-polarised) on 4 vCPUs (Intel Xeon), summing to 4.7 min.", "Our DFT code, r²SCAN+rVV10 single point with band energies (78 atoms, 45 k-points, bands at 4 k-points): 62 s on 4 vCPUs (Intel Xeon).", "Its runs, timed or not, include those on the perfect crystal, and any on an element, but not those behind its hull of competing phases."]}}